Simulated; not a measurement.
{"fragment": "SiH3OH", "formula": "SiH4O", "face": "tetragonal WSi₂(112)", "about": "Part of a network of reactions for the thermal atomic layer deposition of WSi2 on itself. The slab was cut from the crystal at rev-vdW-DF2's lattice (a = 3.226, c = 7.858 Å), and is 8.4 Å thick, with its lowest 57% of atoms held and Si outermost. In rev-vdW-DF2 it had the lowest surface energy of 19 endings of 9 low-index faces that aren't polar, each in its smallest cell, at chemical potentials midway between those of the film's equilibria with its two neighbouring solids. In rev-vdW-DF2's tests of this slab with Cl, CO and an adatom, a finer k-mesh than the energies' moved an energy of adsorption by up to 0.005 eV (0.3%), a wider cell (where the site was the same) by 0.04 eV (2.4%), and more held layers by 0.09 eV (5.5%), where the percentages are of those energies' mean size. Its outer atoms shift off their symmetric places, in patterns that lie within 0.02 eV a cell of one another. The film is taken to be this form of the crystal, though it may grow in another, or be amorphous.", "method": "Plane-wave PAW DFT. rev-vdW-DF2 made the structures and vibrations, from starts that learned potentials proposed, and r²SCAN+rVV10, optB88-vdW and RPBE are single points on those structures. optB88-vdW is close kin to rev-vdW-DF2, so their agreement shows little, and RPBE has no dispersion, so it binds large fragments too weakly. A star marks what is adsorbed. Each fragment is alone in its cell on a clean face, where a film that grows is crowded and rough. Energies are electronic, with no zero-point energy unless they say so. The slab is W24Si60, with its lowest 48 atoms held, in a cell of 1.24 nm² by 25 Å, with a dipole correction. Its k-mesh is 2×2 shifted for structures and 3×3 for energies, which are extrapolated from a Gaussian smearing of 0.2 eV. Each energy had a search for lower electronic states. rev-vdW-DF2's also tested for a magnet, and the other methods have spin only where it found one. Free molecules and solids were relaxed in rev-vdW-DF2 too, in cells and meshes of their own, and each method has one cutoff for them and the slab. Atoms count as bonded within 1.22 times the sum of their covalent radii plus 0.1 Å, and hollows of different stacking aren't told apart. Wavenumbers are with the slab held still, so by the reduced mass the stretch of a bond to one of its atoms is too low, by up to about half where that atom is much the lighter.", "search": "The learned potential PET-MAD relaxed 40 starts, which were made by bringing the free molecule down onto the face, so a form that lies behind a barrier isn't among them. It then tried 16 changes to the lowest. Another learned potential relaxed 96 more starts. DFT relaxed 5 of the proposed structures.", "known_errors": ["Against 9 binding energies of H, O and small molecules on Ru, Rh and Ir, derived from measurements, the mean absolute error was 0.33 eV (29% of the mean size) in rev-vdW-DF2, 0.49 (43%) in r²SCAN+rVV10, 0.33 (29%) in optB88-vdW and 0.29 (25%) in RPBE. In rev-vdW-DF2, all of them were too strong. RPBE's error is mostly that of NH₃ and two alkanes, which it binds too weakly or not at all. In rev-vdW-DF2, 7 differences between them of over 0.2 eV (0.61 on average) were 25% off, and 100% had the right sign. So rev-vdW-DF2 missed our pass mark (0.2 eV and 25%, with differences under 50% off and 85% right in sign). Trends between faces are barely tested. No measured case had a halogen, a precursor or a large ligand, or was on Mo or a compound.", "A random 75 early fragments were searched again, about three times as hard and from another seed. In rev-vdW-DF2 that found a state over 0.1 eV lower (3% of a mean formation energy) in 6 of them, by at most 0.8 eV. The larger ones among them had had about 50 to 65 starts on PET-MAD, where later ones have 112."], "adsorption_energy_eV": {"reaction": "SiH3OH(g) → SiH3OH*", "rev-vdW-DF2": -0.6, "r²SCAN+rVV10": -0.72, "optB88-vdW": -0.61, "RPBE": 0.0, "range": "0.72 eV, 149% of their mean size (0.12 eV without RPBE)", "signs": "too near zero to tell"}, "formation_energy_eV": {"reaction": "H2O(g) + SiH4(g) → SiH3OH* + H2(g)", "rev-vdW-DF2": -1.24, "r²SCAN+rVV10": -1.4, "optB88-vdW": -1.29, "RPBE": -0.5, "range": "0.90 eV, 81% of their mean size (0.16 eV without RPBE)", "signs": "agree"}, "desorption": {"about": "Whole, by detailed balance with an ideal gas, assuming that every collision sticks with no barrier, on 15 sites a nm². It may react sooner. The adsorbate's atoms vibrate harmonically on a rigid slab, with imaginary modes and those under 50 cm⁻¹ raised to that, which understates the entropy of what is loosely bound.", "°C": [200, 300, 400], "rev-vdW-DF2_zero_point_change_on_adsorbing_eV": 0.04, "free_energy_of_adsorption_at_10_Pa_eV": {"rev-vdW-DF2": [0.62, 0.86, 1.09], "r²SCAN+rVV10": [0.5, 0.74, 0.97], "optB88-vdW": [0.61, 0.85, 1.09]}, "log10_rate_constant_per_s": {"rev-vdW-DF2": [10.6, 11.6, 12.2], "r²SCAN+rVV10": [9.4, 10.5, 11.3], "optB88-vdW": [10.6, 11.5, 12.1], "range": [1.2, 1.1, 0.9]}, "unbound_at_this_structure_or_too_weakly_bound_for_a_rate_in": ["RPBE"]}, "in_rev-vdW-DF2": {"bonded": "O to 1 Si", "bonds_to_the_slab_Å": {"O1–Si(s)": [1.97]}, "own_bonds_Å": {"O1–H2": 0.98, "O1–Si3": 1.74, "Si3–H4": 1.49, "Si3–H5": 1.48, "Si3–H6": 1.48}, "bader_charge_e": -0.08, "bader_charges_e": {"O1": -1.47, "H2": 0.59, "Si3": 2.76, "H4": -0.66, "H5": -0.65, "H6": -0.65}, "work_function_eV": {"clean": 4.63, "with_it": 3.83}, "largest_move_of_a_slab_atom_Å": 0.14, "wavenumbers_cm-1": "46 55 103 131 171 231 403 648 658 683 887 903 916 997 2176 2201 2239 3522", "poses_and_their_eV_above_it_on_the_structures_mesh": [["O to 1 Si", 0.0], ["O to 1 Si", 0.02], ["no bond to the slab", 0.17]], "structure_Å": "O1 0.00 0.00 1.88; H2 -0.79 -0.55 2.09; Si3 0.20 1.50 2.75; H4 -0.40 1.19 4.07; H5 -0.53 2.58 2.05; H6 1.66 1.71 2.82; Si(s) 0.34 -0.06 -0.06"}, "run_times": ["a search for a fragment's poses with the learned potential PET-MAD (90 atoms): 263 s on 16 vCPUs (AMD EPYC).", "relaxations with a learned potential, and not DFT (90 atoms): 17 s on one shared H100.", "rev-vdW-DF2 relaxation of a slab, 6 runs (84 to 90 atoms): 26 to 233 s each on 16 vCPUs (AMD EPYC).", "rev-vdW-DF2 single point on a slab, with a search for lower electronic states, 3 runs (84 to 90 atoms): 16 to 304 s each on 16 vCPUs (AMD EPYC).", "r²SCAN+rVV10 single point on a slab, with a search for lower electronic states, 2 runs (84 to 90 atoms): 82 to 173 s each on 16 vCPUs (AMD EPYC).", "optB88-vdW single point on a slab, with a search for lower electronic states, 2 runs (84 to 90 atoms): 29 to 50 s each on 16 vCPUs (AMD EPYC).", "RPBE single point on a slab, with a search for lower electronic states, 2 runs (84 to 90 atoms): 19 to 46 s each on 16 vCPUs (AMD EPYC).", "rev-vdW-DF2 force constants of an adsorbate by finite differences in the DFT code (90 atoms): 529 s on 16 vCPUs (AMD EPYC)."]}